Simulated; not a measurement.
{"subject": "A step of wet etching: the Si–H bond of Si–H on the dimer of a nine-atom cage cut from Si(100) and capped with H, attacked in water by peracetic acid with HF, as an oxidant, with 3 further water molecules", "context": "The cluster is a free molecule that stands for one site of silicon, with no lattice to hold it. The etchant is met in mixtures of HF, H₂O₂ and acetic acid. Clusters and etchants are crossed systematically, so this needn't be a workable etch, and one step's rate isn't a film's etch rate.", "cluster_smiles": "[SiH2]1[SiH]2[SiH2][SiH]3[SiH2][SiH]1[SiH2][Si:1]3([H:2])[SiH2]2", "etchant_smiles": "[OH:3][O:4]C(C)=O.F", "numbered_atoms": "1 is the centre, 2 leaves it, and 3 or an atom like it attacks, and parts from 4. Protons on N, O, S and halogens are free to move, so the names are of the starting forms.", "total_charge": 0, "method": {"search": "A learned potential (OrbMol-v2), with a correction for the solvent that we fitted to DFT, searched at random for the complexes, intermediates and saddles, with protons passing directly or by way of the other molecules. It kept only paths on which the named etchant breaks the named bond, though a water may bind the centre too, and which leave the cluster's other bonds whole. So an attack by another of the molecules, on another bond or on a capping group may be faster. Most of that search ran on a quicker network that we taught to copy the potential, which then refined the lowest. A further search sought only a 1,2-shift, in which the oxidant's O binds one end of the bond, and the other end moves on to it as the oxidant splits. All structures are closed shells, so no path by way of radicals, or of the solid's own electrons and holes, was searched.", "structures_and_vibrations": "B3LYP-D4 in PySCF, in a C-PCM continuum of water with SMD's radii (but at least 2 Å for metals), then converged the lowest candidates, followed each saddle downhill to both its ends by relaxations in short steps, and gave the vibrations, by differences of its forces. Its basis is def2-SVP on H to F, and def2-TZVP on heavier atoms without the main groups' f functions, with diffuse functions on N, chalcogens and halogens. Every structure, vibration and energy here is from DFT or beyond. ", "energies": "Final energies are single points by PySCF, in the def2-TZVPD basis with density fitting, in SMD's continuum of water at 25 °C, with SMD18's radii for Br and I and at least 2 Å for each metal. Elements past Kr have def2's scalar-relativistic core potentials, and there is no other relativity, no spin–orbit coupling and no counterpoise correction. The second continuum is C-PCM, with 1.2 times the van der Waals radii (1.32 Å for H, and at least 2.4 Å for metals) and no surface tensions. The values in a vacuum are on the same structures. There most ions with two or more negative charges don't bind their last electrons, which only the basis holds in. CCSD(T) is a composite estimate of its basis limit in a vacuum, with ωB97M-V's solvation energy added: Hartree–Fock in quadruple zeta, MP2's correlation extrapolated from triple and quadruple zeta (both by PySCF), and Psi4's DLPNO-CCSD(T) less its local MP2 in triple zeta, with its normal cut-offs, but for a tight one on pairs and looser ones on triples. The bases are jun-cc-pV(n+d)Z for H, B to F and Al to Cl, cc-pwCVnZ for the d block, and aug-cc-pwCVnZ less its highest diffuse shell for the heavier p block, with core potentials from Cu on. The d block's outer cores and the heavier p block's d shells are correlated, and other cores are frozen. On 14 small reactions of ours, the local approximation was 0.014 eV (0.6% of their mean size) from canonical CCSD(T) on average, and at most 0.04 eV (3%), and bound every complex a little too weakly.", "charges_and_bond_orders": "Charges, Wiberg's bond orders (both in intrinsic atomic orbitals) and frontier levels are ωB97M-V's in SMD. Atoms are numbered by their lines in that point's own structure, and angles are in degrees.", "free_energies": "A free energy adds to each method's energy the zero-point and thermal terms of a rigid rotor and harmonic oscillator, with Grimme's free-rotor entropy for soft modes, at 1 mol/L. Each state is the lowest arrangement that was found for it, with no symmetry number or entropy of conformers, so values are for one bond. Changes of conformer and of hydrogen bonds, the moves of protons away from an intermediate's centre or within the reactants' and products' complexes, and a metal's uptake of water are all taken to be fast.", "barriers_and_rates": "The barrier is the largest rise in free energy along the path, from the separate reactants, their complex, or any intermediate that is reached before that rise's top. B3LYP-D4, with estimated thermal terms, judges which minima off the path are so reached. But where such a minimum seemed deep enough to raise the barrier, and its way in lay within about 30 kJ/mol of that top, ωB97M-V at 25 °C settles it for all methods. Every method's barrier is along the path that is lowest by ωB97M-V, which needn't be its own lowest. Rates are Eyring's, with no tunnelling or recrossing. The continuum is that of pure water at 25 °C at every temperature, which is a rough stand-in for a hot or concentrated bath, and its own entropy is counted in the energy. Bringing molecules together costs a gas's entropy here, so a barrier from the separate reactants probably grows too fast with temperature, by roughly 15 kJ/mol in 100 K, and these rates give no reliable activation energy."}, "known_errors": "These calculations missed their check against measurements, in every method. On 31 measured rates of molecules in water, ωB97M-V's barriers are 13 kJ/mol (17%) off on average, which is over a hundredfold in rate. It orders 49 of 53 clearly different pairs of molecules' rates rightly, but its differences are about as far off as the measured ones are large. Against 19 etch rates of Si, Ge and their compounds, each taken as one site's barrier, it's 27 kJ/mol (30%) off, and orders only 16 of 21 clear pairs rightly, so it doesn't predict selectivities. Its 22 activation energies are 30 kJ/mol (51%) too low on average. No molecule tested an oxidation, fluoride's attack on Si, or any bond of Si or Ge but Si–O, and nothing tested HfO₂, ZrO₂, a low-k film or any III–V compound but AlN. For Si–Si and Si–H bonds, ωB97M-V's barriers are 4 kJ/mol (5%) off on average against five etch rates of silicon, in baths with no oxidant. In our oxidations by peroxides, ωB97M-V is on average 14 kJ/mol (about 12% of the barrier) above CCSD(T) at 100 highest saddles whose O–O is over 1.7 Å, by up to 49, but on average level with it at 292 shorter ones. So a barrier with a long O–O is probably too high, and its choice between two mechanisms with unlike O–O lengths is unreliable. The products' complex is the lowest oxidised form that was found, which may lie further steps beyond the last saddle. In our own tests, three new searches in place of the one, with an earlier and less thorough way of following them up, moved 102 barriers by 4 kJ/mol (6%) on average, 13 of them by over 10, and by at most 26. Converging and vibrating the structures again in a triple-zeta basis on every atom moved 21 smaller cases' barriers by 1.2 kJ/mol (1.4%) on average, and by at most 4. The forces leave out the grid's response. Adding it, on a finer grid, moved 34 structures' free energies by 0.3 kJ/mol on average (0.4% of a typical barrier), and by at most 3.", "separate_reactants": {"about": "The zero of every level is the cluster alone at 1 mol/L, and the etchant together with its waters at 1 mol/L, each in the continuum. That leaves out the coming together of C₂H₄O₃ and HF from a dilute bath, whose free energy is +7 kJ/mol by ωB97M-V at 1 mol/L, from three waters round each.", "cluster": {"centre": "Si8", "centre's_charge": 0.04, "centre's_neighbours": [{"atoms": "Si8–H21", "group": "H, which leaves", "length_ang": 1.489, "bond_order": 0.96, "charge": -0.08}, {"atoms": "Si8–Si4", "group": "SiH(Si)(Si)", "length_ang": 2.376, "bond_order": 0.98, "charge": 0.05, "angle_from_the_leaving_atom": 114}, {"atoms": "Si8–Si7", "group": "SiH₂(Si)", "length_ang": 2.353, "bond_order": 0.99, "charge": 0.24, "angle_from_the_leaving_atom": 114}, {"atoms": "Si8–Si9", "group": "SiH₂(Si)", "length_ang": 2.353, "bond_order": 0.99, "charge": 0.24, "angle_from_the_leaving_atom": 114}], "highest_filled_eV": -8.945, "lowest_empty_eV": 0.28}, "etchant_with_its_waters": {"molecules": "C₂H₄O₃ + HF + 3 H₂O", "highest_filled_eV": -11.069}}, "mechanism": "oxidation in one step", "lowest_path_found": [{"point": "the reactants' complex", "molecules": "Si₉H₁₄ + C₂H₄O₃ + HF + 3 H₂O", "free_energy_at_25_C_kJ_per_mol": {"ωB97M-V": 20.4, "PBE0-D3(BJ)": 20.8, "r²SCAN-D4": 23.3, "LC-ωPBE-D3(BJ)": 16.9, "ωB97M-V in C-PCM": 25.8}, "energy_without_thermal_terms_by_ωB97M-V_kJ_per_mol": -30.3, "centre": "Si8", "centre's_charge": 0.04, "centre's_neighbours": [{"atoms": "Si8–H9", "group": "H, which leaves", "length_ang": 1.488, "bond_order": 0.96, "charge": -0.08}, {"atoms": "Si8–Si4", "group": "SiH(Si)(Si)", "length_ang": 2.375, "bond_order": 0.97, "charge": 0.04, "angle_from_the_leaving_atom": 114}, {"atoms": "Si8–Si7", "group": "SiH₂(Si)", "length_ang": 2.353, "bond_order": 0.99, "charge": 0.25, "angle_from_the_leaving_atom": 114}, {"atoms": "Si8–Si10", "group": "SiH₂(Si)", "length_ang": 2.352, "bond_order": 0.99, "charge": 0.24, "angle_from_the_leaving_atom": 114}]}, {"point": "saddle 1", "what": "Between the two ends of its descents, Si8–O11 forms, H9–O11 forms, Si8–H9 breaks, O11–O12 breaks, H33 moves from O11 to O18, H37 moves from F16 to O17, H39 moves from O17 to O15 and H41 moves from O18 to F16.", "unstable_mode_per_cm": "583i", "that_mode_mostly_changes": ["H9–O11", "O11–O12"], "free_energy_at_25_C_kJ_per_mol": {"ωB97M-V": 133.4, "PBE0-D3(BJ)": 112.2, "r²SCAN-D4": 81.4, "LC-ωPBE-D3(BJ)": 149.3, "ωB97M-V in C-PCM": 141.1}, "energy_without_thermal_terms_by_ωB97M-V_kJ_per_mol": 85.4, "centre": "Si8", "centre's_charge": 0.38, "centre's_neighbours": [{"atoms": "Si8–H9", "group": "H, which leaves", "length_ang": 1.559, "bond_order": 0.66, "charge": -0.09}, {"atoms": "Si8–Si4", "group": "SiH(Si)(Si)", "length_ang": 2.386, "bond_order": 0.92, "charge": -0.0, "angle_from_the_leaving_atom": 128}, {"atoms": "Si8–Si7", "group": "SiH₂(Si)", "length_ang": 2.36, "bond_order": 0.95, "charge": 0.2, "angle_from_the_leaving_atom": 124}, {"atoms": "Si8–Si10", "group": "SiH₂(Si)", "length_ang": 2.433, "bond_order": 0.83, "charge": 0.13, "angle_from_the_leaving_atom": 90}, {"atoms": "Si8–O11", "group": "O(O)", "length_ang": 1.825, "bond_order": 0.43, "charge": -0.53, "hydrogen_bonds_accepted": 1, "angle_from_the_leaving_atom": 63}], "other_changing_bonds": [{"atoms": "H9–O11", "length_ang": 1.771, "bond_order": 0.18}, {"atoms": "O11–O12", "length_ang": 1.679, "bond_order": 0.68}, {"atoms": "O15–H39", "length_ang": 1.526, "bond_order": 0.18}, {"atoms": "F16–H41", "length_ang": 1.093, "bond_order": 0.46}, {"atoms": "O17–H39", "length_ang": 1.028, "bond_order": 0.64}, {"atoms": "O18–H41", "length_ang": 1.268, "bond_order": 0.36}]}, {"point": "the products' complex", "molecules": "Si₉H₁₄O + C₂H₄O₂ + HF + 3 H₂O", "free_energy_at_25_C_kJ_per_mol": {"ωB97M-V": -385.8, "PBE0-D3(BJ)": -386.9, "r²SCAN-D4": -379.3, "LC-ωPBE-D3(BJ)": -392.6, "ωB97M-V in C-PCM": -382.1}, "energy_without_thermal_terms_by_ωB97M-V_kJ_per_mol": -450.4, "centre": "Si8", "centre's_charge": 0.54, "centre's_neighbours": [{"atoms": "Si8–H9", "group": "H(O), which leaves", "length_ang": 2.287, "bond_order": 0, "charge": 0.39}, {"atoms": "Si8–Si4", "group": "SiH(Si)(Si)", "length_ang": 2.384, "bond_order": 0.93, "charge": -0.01}, {"atoms": "Si8–Si7", "group": "SiH₂(Si)", "length_ang": 2.351, "bond_order": 0.97, "charge": 0.22}, {"atoms": "Si8–Si10", "group": "SiH₂(Si)", "length_ang": 2.358, "bond_order": 0.95, "charge": 0.2}, {"atoms": "Si8–O11", "group": "OH", "length_ang": 1.676, "bond_order": 0.75, "charge": -0.86, "hydrogen_bonds_accepted": 1}]}], "barrier": {"at_25_C_kJ_per_mol": {"ωB97M-V": 133.4, "PBE0-D3(BJ)": 112.2, "r²SCAN-D4": 81.4, "LC-ωPBE-D3(BJ)": 149.3, "ωB97M-V in C-PCM": 141.1}, "range_over_the_methods_kJ_per_mol": 67.9, "that_range_as_percent_of_ωB97M-V's_barrier": 51, "by_ωB97M-V_it_runs": "from the separate reactants to saddle 1", "its_parts_by_ωB97M-V_kJ_per_mol": {"energy_in_a_vacuum": 97.6, "the_continuum": -12.2, "zero_point_energy": -7.6, "thermal_enthalpy": 1.6, "minus_T_times_entropy": 54.0}, "the_same_rise_by_the_structures'_B3LYP-D4_kJ_per_mol": 115.6}, "rates": [{"celsius": 25, "barrier_by_ωB97M-V_kJ_per_mol": 133.4, "log10_of_the_rate_per_second_with_1_mol_per_L_of_etchant_with_its_parts_together": {"ωB97M-V": -10.6, "PBE0-D3(BJ)": -6.9, "r²SCAN-D4": -1.5, "LC-ωPBE-D3(BJ)": -13.4, "ωB97M-V in C-PCM": -11.9}}, {"celsius": 80, "barrier_by_ωB97M-V_kJ_per_mol": 144.2, "log10_of_the_rate_per_second_with_1_mol_per_L_of_etchant_with_its_parts_together": {"ωB97M-V": -8.5, "PBE0-D3(BJ)": -5.3, "r²SCAN-D4": -0.8, "LC-ωPBE-D3(BJ)": -10.8, "ωB97M-V in C-PCM": -9.6}}], "another_path": {"mechanism": "oxidation in several steps", "points": ["the reactants' complex", {"point": "saddle 2", "what": "Between the two ends of its descents, Si8–O11 forms.", "unstable_mode_per_cm": "54i", "that_mode_mostly_changes": ["Si8–O11"], "free_energy_at_25_C_kJ_per_mol": {"ωB97M-V": 108.8, "PBE0-D3(BJ)": 108.1, "r²SCAN-D4": 105.9, "LC-ωPBE-D3(BJ)": 110.8, "ωB97M-V in C-PCM": 125.5}, "energy_without_thermal_terms_by_ωB97M-V_kJ_per_mol": 54.8, "centre": "Si8", "centre's_charge": 0.18, "centre's_neighbours": [{"atoms": "Si8–H9", "group": "H, which leaves", "length_ang": 1.487, "bond_order": 0.92, "charge": -0.1}, {"atoms": "Si8–Si4", "group": "SiH(Si)(Si)", "length_ang": 2.368, "bond_order": 0.96, "charge": 0.03, "angle_from_the_leaving_atom": 122}, {"atoms": "Si8–Si7", "group": "SiH₂(Si)", "length_ang": 2.401, "bond_order": 0.9, "charge": 0.15, "angle_from_the_leaving_atom": 101}, {"atoms": "Si8–Si10", "group": "SiH₂(Si)", "length_ang": 2.346, "bond_order": 0.98, "charge": 0.24, "angle_from_the_leaving_atom": 122}, {"atoms": "Si8–O11", "group": "O(O)", "length_ang": 2.4, "bond_order": 0.13, "charge": -0.64, "hydrogen_bonds_accepted": 0, "angle_from_the_leaving_atom": 69}], "other_imaginary_modes_counted_as_real_per_cm": ["19i"]}, {"point": "intermediate 1", "what": "an adduct", "molecules": "Si₉C₂H₁₇O₃⁻ + HF + H₃O⁺ + 2 H₂O", "free_energy_at_25_C_kJ_per_mol": {"ωB97M-V": 100.6, "PBE0-D3(BJ)": 99.7, "r²SCAN-D4": 94.4, "LC-ωPBE-D3(BJ)": 107.1, "ωB97M-V in C-PCM": 113.8}, "energy_without_thermal_terms_by_ωB97M-V_kJ_per_mol": 45.4, "centre": "Si8", "centre's_charge": 0.33, "centre's_neighbours": [{"atoms": "Si8–H9", "group": "H, which leaves", "length_ang": 1.501, "bond_order": 0.86, "charge": -0.14}, {"atoms": "Si8–Si4", "group": "SiH(Si)(Si)", "length_ang": 2.386, "bond_order": 0.93, "charge": 0.0, "angle_from_the_leaving_atom": 127}, {"atoms": "Si8–Si7", "group": "SiH₂(Si)", "length_ang": 2.472, "bond_order": 0.8, "charge": 0.07, "angle_from_the_leaving_atom": 91}, {"atoms": "Si8–Si10", "group": "SiH₂(Si)", "length_ang": 2.355, "bond_order": 0.95, "charge": 0.2, "angle_from_the_leaving_atom": 125}, {"atoms": "Si8–O11", "group": "O(O)", "length_ang": 1.981, "bond_order": 0.31, "charge": -0.57, "hydrogen_bonds_accepted": 0, "angle_from_the_leaving_atom": 76}]}, {"point": "saddle 3", "what": "Between the two ends of its descents, H9–O11 forms, Si8–H9 breaks, O11–O12 breaks and H39 moves from O17 to O15.", "unstable_mode_per_cm": "576i", "that_mode_mostly_changes": ["H9–O11", "O11–O12"], "free_energy_at_25_C_kJ_per_mol": {"ωB97M-V": 134.5, "PBE0-D3(BJ)": 118.0, "r²SCAN-D4": 91.1, "LC-ωPBE-D3(BJ)": 152.1, "ωB97M-V in C-PCM": 146.1}, "energy_without_thermal_terms_by_ωB97M-V_kJ_per_mol": 85.8, "centre": "Si8", "centre's_charge": 0.41, "centre's_neighbours": [{"atoms": "Si8–H9", "group": "H, which leaves", "length_ang": 1.558, "bond_order": 0.67, "charge": -0.11}, {"atoms": "Si8–Si4", "group": "SiH(Si)(Si)", "length_ang": 2.397, "bond_order": 0.91, "charge": -0.01, "angle_from_the_leaving_atom": 132}, {"atoms": "Si8–Si7", "group": "SiH₂(Si)", "length_ang": 2.437, "bond_order": 0.82, "charge": 0.12, "angle_from_the_leaving_atom": 90}, {"atoms": "Si8–Si10", "group": "SiH₂(Si)", "length_ang": 2.361, "bond_order": 0.94, "charge": 0.19, "angle_from_the_leaving_atom": 121}, {"atoms": "Si8–O11", "group": "O(O)", "length_ang": 1.81, "bond_order": 0.45, "charge": -0.56, "hydrogen_bonds_accepted": 0, "angle_from_the_leaving_atom": 64}], "other_changing_bonds": [{"atoms": "H9–O11", "length_ang": 1.79, "bond_order": 0.17}, {"atoms": "O11–O12", "length_ang": 1.66, "bond_order": 0.7}, {"atoms": "O17–H39", "length_ang": 1.021, "bond_order": 0.66}]}, "the products' complex"], "barrier_at_25_C_kJ_per_mol": {"ωB97M-V": 134.5, "PBE0-D3(BJ)": 118.0, "r²SCAN-D4": 105.9, "LC-ωPBE-D3(BJ)": 152.1, "ωB97M-V in C-PCM": 146.1}}, "rival_saddles": [{"between_the_same_states_as": "saddle 1", "point": "saddle 4", "what": "Between the two ends of its descents, Si8–O11 forms, H9–O11 forms, Si8–H9 breaks, O11–O12 breaks and H33 moves from O11 to F16.", "unstable_mode_per_cm": "784i", "that_mode_mostly_changes": ["H9–O11", "Si8–H9"], "free_energy_at_25_C_kJ_per_mol": {"ωB97M-V": 137.5, "PBE0-D3(BJ)": 105.4, "r²SCAN-D4": 66.6, "LC-ωPBE-D3(BJ)": 157.6, "ωB97M-V in C-PCM": 140.5}, "energy_without_thermal_terms_by_ωB97M-V_kJ_per_mol": 100.1, "centre": "Si8", "centre's_charge": 0.09, "centre's_neighbours": [{"atoms": "Si8–H9", "group": "H, which leaves", "length_ang": 1.587, "bond_order": 0.64, "charge": 0.02}, {"atoms": "Si8–Si4", "group": "SiH(Si)(Si)", "length_ang": 2.368, "bond_order": 0.97, "charge": 0.06, "angle_from_the_leaving_atom": 115}, {"atoms": "Si8–Si7", "group": "SiH₂(Si)", "length_ang": 2.35, "bond_order": 0.98, "charge": 0.26, "angle_from_the_leaving_atom": 109}, {"atoms": "Si8–Si10", "group": "SiH₂(Si)", "length_ang": 2.348, "bond_order": 0.98, "charge": 0.25, "angle_from_the_leaving_atom": 112}, {"atoms": "Si8–O11", "group": "OH(O)", "length_ang": 2.945, "bond_order": 0.11, "charge": -0.43, "hydrogen_bonds_accepted": 0, "angle_from_the_leaving_atom": 3}], "other_changing_bonds": [{"atoms": "H9–O11", "length_ang": 1.364, "bond_order": 0.28}, {"atoms": "O11–O12", "length_ang": 1.758, "bond_order": 0.61}]}], "net_reaction": {"about": "That bond's reaction with the neutral reagent, between separate molecules in the continuum with no explicit water, each at 1 mol/L but for water, which is pure. The path's own products may differ from these, as by taking up water. Against eight measured equilibria, ωB97M-V's net reactions are 28 kJ/mol (109%) too favourable for the four in which HF replaces a borate's OH, and 6 (47%) off on average for the rest.", "smiles": "CC(=O)OO + [SiH2]1[SiH]2[SiH2][SiH]3[SiH2][SiH]1[SiH2][SiH]3[SiH2]2 >> CC(=O)O + O[Si]12[SiH2][SiH]3[SiH2][SiH]([SiH2][SiH]1[SiH2]3)[SiH2]2", "free_energy_at_25_C_kJ_per_mol": {"ωB97M-V": -397.9, "PBE0-D3(BJ)": -390.0, "r²SCAN-D4": -385.4, "LC-ωPBE-D3(BJ)": -399.5, "CCSD(T)": -405.0, "ωB97M-V in C-PCM": -393.4}, "energy_without_thermal_terms_by_ωB97M-V_kJ_per_mol": -405.8}, "starts_in_the_search": 10460, "doubts": ["Some of these results are doubtful; see the notes after them."], "series": ["Si–H on cages cut from silicon, in which what changes is the site", "Si–H on the dimer of a nine-atom cage cut from Si(100) and capped with H with each etchant"], "structures_ang": {"the separate cluster": ["Si 0.179 0.973 -2.211", "Si -1.474 -0.580 -1.582", "Si -2.588 0.202 0.332", "Si -0.836 0.200 1.903", "Si 0.384 2.157 1.434", "Si 1.636 1.467 -0.430", "Si 2.528 -0.532 0.420", "Si 0.584 -1.581 1.232", "Si -0.446 -2.489 -0.679", "H 0.963 0.425 -3.353", "H -0.476 2.228 -2.677", "H -2.379 -0.870 -2.729", "H -3.673 -0.747 0.709", "H -3.185 1.555 0.165", "H -1.294 0.101 3.315", "H 1.299 2.521 2.551", "H -0.507 3.316 1.160", "H 2.668 2.452 -0.860", "H 3.221 -1.360 -0.605", "H 3.495 -0.233 1.513", "H 0.843 -2.577 2.307", "H 0.540 -3.127 -1.593", "H -1.480 -3.500 -0.323"], "the reactants' complex": ["Si -3.246 -0.927 3.026", "Si -3.200 0.794 1.421", "Si -2.165 0.000 -0.533", "Si 0.009 -0.420 0.256", "Si -0.146 -2.484 1.371", "Si -1.103 -1.821 3.412", "Si 0.363 -0.076 3.976", "Si 0.360 1.173 1.982", "H 1.582 2.002 1.796", "Si -1.632 2.419 2.068", "O 2.671 0.766 -2.877", "O 2.542 1.849 -1.951", "C 1.334 2.441 -2.017", "C 1.273 3.629 -1.107", "O 0.438 2.058 -2.742", "F 2.121 -3.263 -1.635", "O 3.720 -1.086 -1.359", "O -0.128 -0.427 -3.891", "O -0.036 -2.708 -2.525", "H -4.158 -2.010 2.560", "H -3.797 -0.398 4.306", "H -4.572 1.335 1.205", "H -2.804 -1.227 -1.080", "H -2.196 1.053 -1.583", "H 1.049 -0.381 -0.798", "H -0.969 -3.470 0.622", "H 1.194 -3.083 1.621", "H -1.171 -2.905 4.432", "H -0.087 0.732 5.142", "H 1.713 -0.626 4.284", "H -1.629 3.539 1.086", "H -1.883 2.986 3.421", "H 3.171 -1.898 -1.441", "H 0.315 3.611 -0.571", "H 2.110 3.650 -0.399", "H 1.300 4.536 -1.732", "H 1.198 -3.019 -2.031", "H 4.605 -1.342 -1.660", "H 3.084 0.055 -2.282", "H 0.195 0.395 -3.460", "H -1.048 -0.236 -4.130", "H -0.052 -1.837 -3.021", "H -0.327 -3.382 -3.160"], "saddle 1": ["Si 1.220 3.871 -2.435", "Si -0.991 3.620 -1.680", "Si -0.967 3.410 0.656", "Si 0.153 1.361 0.907", "Si 2.425 1.891 0.603", "Si 2.548 2.061 -1.736", "Si 1.511 0.054 -2.391", "Si -0.344 -0.069 -0.937", "H -1.444 -1.171 -1.023", "Si -1.761 1.460 -2.191", "O -0.018 -1.652 -0.088", "O 1.455 -1.860 0.692", "C 1.327 -2.094 1.963", "C 2.645 -2.127 2.694", "O 0.255 -2.251 2.562", "F -2.499 -4.353 0.349", "O -2.215 -2.414 1.998", "O -0.522 -4.089 -0.910", "O -3.297 -0.209 1.239", "H 1.237 3.948 -3.924", "H 1.795 5.149 -1.925", "H -1.831 4.754 -2.167", "H -2.364 3.344 1.172", "H -0.278 4.524 1.366", "H -0.087 0.733 2.237", "H 3.315 0.795 1.079", "H 2.839 3.142 1.300", "H 3.938 2.217 -2.255", "H 1.121 0.091 -3.829", "H 2.473 -1.074 -2.223", "H -1.797 1.211 -3.666", "H -3.187 1.387 -1.735", "H -0.245 -3.152 -0.659", "H 2.615 -2.907 3.468", "H 2.770 -1.149 3.188", "H 3.489 -2.288 2.012", "H -2.376 -3.157 1.337", "H -2.640 -1.549 1.653", "H -1.199 -2.293 2.102", "H 0.182 -4.680 -0.596", "H -1.582 -4.280 -0.242", "H -3.554 -0.172 0.303", "H -4.116 -0.033 1.731"], "the products' complex": ["Si 1.481 3.845 -2.477", "Si -0.698 3.915 -1.595", "Si -0.639 3.387 0.693", "Si 0.141 1.168 0.625", "Si 2.461 1.366 0.295", "Si 2.537 1.794 -2.014", "Si 1.206 0.014 -2.783", "Si -0.695 0.291 -1.428", "H -2.254 -1.141 -0.564", "Si -1.916 2.067 -2.384", "O -1.549 -1.142 -1.264", "O 1.356 -2.410 1.313", "C 1.233 -2.093 2.497", "C 2.339 -1.456 3.287", "O 0.120 -2.256 3.180", "F -1.602 -5.030 0.117", "O -2.039 -3.186 2.121", "O -0.120 -3.373 -0.720", "O -3.312 -1.091 0.778", "H 1.425 4.054 -3.951", "H 2.288 4.954 -1.895", "H -1.338 5.226 -1.899", "H -2.015 3.465 1.259", "H 0.244 4.278 1.492", "H -0.250 0.367 1.815", "H 3.184 0.100 0.586", "H 3.059 2.449 1.122", "H 3.913 1.784 -2.585", "H 0.890 0.081 -4.235", "H 1.891 -1.279 -2.504", "H -1.991 1.985 -3.868", "H -3.305 2.116 -1.845", "H -0.666 -2.591 -0.993", "H 2.386 -1.880 4.300", "H 2.114 -0.381 3.386", "H 3.299 -1.573 2.770", "H -1.945 -3.903 1.459", "H -2.520 -2.465 1.657", "H -0.660 -2.645 2.645", "H 0.393 -3.048 0.065", "H -0.937 -4.310 -0.285", "H -4.253 -1.202 0.567", "H -3.257 -0.249 1.260"], "saddle 2": ["Si -3.605 0.473 3.223", "Si -3.011 1.776 1.356", "Si -2.594 0.280 -0.404", "Si -0.630 -0.779 0.351", "Si -1.454 -2.403 1.839", "Si -1.922 -1.088 3.727", "Si 0.132 0.040 3.836", "Si 0.502 0.873 1.615", "H 1.984 0.999 1.603", "Si -0.899 2.752 1.716", "O 1.298 1.669 -0.505", "O 0.395 1.968 -1.588", "C 0.584 1.245 -2.664", "C -0.347 1.570 -3.788", "O 1.460 0.372 -2.738", "F 4.131 -1.944 -3.145", "O 3.325 -0.486 -1.154", "O 2.392 -1.252 -4.618", "O 2.933 -2.017 0.856", "H -4.897 -0.220 2.950", "H -3.824 1.357 4.404", "H -4.088 2.765 1.060", "H -3.706 -0.697 -0.574", "H -2.423 0.995 -1.695", "H 0.163 -1.372 -0.758", "H -2.626 -3.137 1.286", "H -0.415 -3.413 2.192", "H -2.303 -1.884 4.929", "H 0.134 1.085 4.905", "H 1.168 -0.963 4.237", "H -0.638 3.794 0.687", "H -0.850 3.417 3.049", "H 3.699 -1.080 -1.870", "H -0.930 0.667 -4.030", "H -1.025 2.391 -3.529", "H 0.250 1.836 -4.673", "H 3.369 -1.684 -3.833", "H 3.082 -1.071 -0.345", "H 2.504 -0.039 -1.555", "H 1.774 -1.972 -4.826", "H 1.894 -0.615 -4.035", "H 2.193 -2.642 0.797", "H 2.821 -1.568 1.710"], "intermediate 1": ["Si -3.552 0.367 3.312", "Si -3.057 1.713 1.448", "Si -2.727 0.238 -0.345", "Si -0.693 -0.795 0.250", "Si -1.399 -2.437 1.774", "Si -1.799 -1.146 3.691", "Si 0.203 0.072 3.620", "Si 0.541 0.939 1.329", "H 2.026 0.985 1.546", "Si -0.944 2.735 1.664", "O 1.268 1.615 -0.385", "O 0.291 1.909 -1.414", "C 0.532 1.286 -2.553", "C -0.453 1.615 -3.627", "O 1.476 0.509 -2.702", "F 4.070 -1.921 -3.194", "O 3.331 -0.485 -1.162", "O 2.356 -1.115 -4.643", "O 2.702 -1.986 0.803", "H -4.847 -0.335 3.078", "H -3.737 1.219 4.523", "H -4.162 2.691 1.218", "H -3.846 -0.741 -0.469", "H -2.642 0.975 -1.635", "H -0.033 -1.376 -0.953", "H -2.574 -3.194 1.257", "H -0.328 -3.433 2.068", "H -2.085 -1.974 4.901", "H 0.239 1.077 4.733", "H 1.287 -0.909 3.972", "H -0.852 3.844 0.669", "H -0.796 3.357 3.011", "H 3.680 -1.080 -1.889", "H -1.003 0.695 -3.880", "H -1.158 2.392 -3.311", "H 0.100 1.939 -4.522", "H 3.320 -1.608 -3.866", "H 3.051 -1.074 -0.361", "H 2.530 -0.005 -1.553", "H 1.710 -1.803 -4.872", "H 1.880 -0.475 -4.052", "H 3.312 -2.741 0.858", "H 2.777 -1.540 1.663"], "saddle 3": ["Si -3.457 0.295 3.496", "Si -3.222 1.700 1.627", "Si -2.969 0.380 -0.298", "Si -0.915 -0.683 0.136", "Si -1.487 -2.388 1.648", "Si -1.634 -1.177 3.652", "Si 0.374 0.023 3.442", "Si 0.390 1.013 1.216", "H 1.930 1.224 1.329", "Si -1.121 2.755 1.721", "O 1.223 1.650 -0.259", "O 0.267 1.971 -1.577", "C 0.605 1.274 -2.614", "C -0.285 1.470 -3.810", "O 1.562 0.481 -2.640", "F 4.298 -1.824 -2.995", "O 3.315 -0.449 -1.012", "O 2.612 -1.090 -4.511", "O 2.451 -2.046 0.785", "H -4.733 -0.472 3.400", "H -3.543 1.127 4.731", "H -4.368 2.653 1.557", "H -4.100 -0.569 -0.506", "H -2.896 1.257 -1.501", "H -0.318 -1.219 -1.119", "H -2.748 -3.083 1.261", "H -0.423 -3.426 1.759", "H -1.772 -2.043 4.860", "H 0.573 0.986 4.570", "H 1.480 -0.982 3.584", "H -1.096 3.870 0.729", "H -0.882 3.362 3.063", "H 3.770 -1.012 -1.703", "H -0.915 0.570 -3.902", "H -0.929 2.351 -3.701", "H 0.335 1.550 -4.714", "H 3.565 -1.546 -3.700", "H 2.955 -1.073 -0.275", "H 2.541 0.011 -1.493", "H 2.006 -1.806 -4.767", "H 2.085 -0.473 -3.932", "H 2.939 -2.885 0.763", "H 2.535 -1.727 1.699"], "saddle 4": ["Si -0.658 -3.683 -3.787", "Si -0.317 -1.484 -4.559", "Si -2.053 -0.120 -3.758", "Si -1.686 -0.226 -1.433", "Si -2.588 -2.290 -0.752", "Si -0.904 -3.775 -1.447", "Si 0.981 -2.757 -0.477", "Si 0.651 -0.563 -1.253", "H 1.405 0.441 -0.283", "Si 1.504 -0.495 -3.440", "O 1.906 1.301 0.651", "O 2.672 2.325 1.856", "C 2.249 2.071 3.059", "C 2.968 2.885 4.115", "O 1.358 1.269 3.356", "F 0.066 3.082 0.236", "O -1.606 2.266 1.671", "O -0.606 -0.168 1.983", "O -0.853 2.916 4.157", "H -1.882 -4.233 -4.435", "H 0.493 -4.538 -4.189", "H -0.168 -1.473 -6.041", "H -3.408 -0.609 -4.126", "H -1.893 1.268 -4.274", "H -2.199 0.953 -0.694", "H -3.904 -2.552 -1.394", "H -2.757 -2.364 0.725", "H -1.114 -5.181 -1.002", "H 0.937 -2.843 1.006", "H 2.274 -3.311 -0.959", "H 1.697 0.899 -3.924", "H 2.784 -1.238 -3.567", "H 1.212 2.009 0.451", "H 3.676 3.602 3.684", "H 2.211 3.413 4.715", "H 3.503 2.183 4.774", "H -0.767 2.715 0.937", "H -1.423 2.607 2.593", "H -1.375 1.292 1.739", "H -1.026 -0.704 2.671", "H 0.189 0.224 2.409", "H -0.103 2.288 4.151", "H -1.446 2.599 4.856"]}, "notes_on_the_results": {"doubts": ["By PBE0-D3(BJ) and r²SCAN-D4, saddle 4 is lower than saddle 1, so their own lowest path would cross that one."]}, "run_times": ["search by a learned potential (OrbMol-v2) plus a model of solvation, 2 runs (43 atoms): 680 to 1,747 s each on 32 vCPUs (AMD EPYC).", "convergence of saddles, with the descents to their ends, by B3LYP-D4 in C-PCM water, in PySCF, 4 runs (43 atoms): 2,582 to 4,817 s each on 32 vCPUs (AMD EPYC, Intel Xeon).", "relaxation of the lowest candidates by B3LYP-D4 in C-PCM water, in PySCF, 5 runs (43 atoms): 128 to 2,215 s each on 32 vCPUs (AMD EPYC, Intel Xeon).", "vibrations by B3LYP-D4 in C-PCM water, in PySCF, 26 runs (23 to 43 atoms): 396 to 3,821 s each on 32 vCPUs (AMD EPYC, Intel Xeon).", "def2-TZVPD single points in PySCF, in four functionals in SMD water, and in ωB97M-V also in C-PCM and a vacuum, 8 runs (43 atoms): 1,587 to 2,047 s each on 16 vCPUs (AMD EPYC, Intel Xeon).", "search by a learned potential (OrbMol-v2) plus a model of solvation, 4 runs (20 to 24 atoms): 33 to 1,059 s each on 16 vCPUs (AMD EPYC).", "relaxation of the lowest candidates by B3LYP-D4 in C-PCM water, in PySCF, 2 runs (23 to 24 atoms): 46 to 134 s each on 16 vCPUs (AMD EPYC).", "relaxation of the lowest candidates by B3LYP-D4 in C-PCM water, in PySCF, 4 runs (8 to 20 atoms): 30 to 468 s each on 4 vCPUs (AMD EPYC).", "vibrations by B3LYP-D4 in C-PCM water, in PySCF, 2 runs (20 atoms): 291 to 301 s each on 16 vCPUs (AMD EPYC).", "def2-TZVPD single points in PySCF, in four functionals in SMD water, and in ωB97M-V also in C-PCM and a vacuum, 6 runs (8 to 24 atoms): 44 to 795 s each on 4 vCPUs (AMD EPYC).", "search by a learned potential (OrbMol-v2) plus a model of solvation, 2 runs (8 to 9 atoms): 22 to 279 s each on 4 vCPUs (AMD EPYC).", "vibrations by B3LYP-D4 in C-PCM water, in PySCF, 2 runs (8 to 9 atoms): 50 to 58 s each on 4 vCPUs (AMD EPYC)."]}